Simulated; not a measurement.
{"formula": "BaCdO2", "space_group": "Pnma", "property": "lattice thermal conductivity", "of": {"temperature_K": 300}, "method": {"name": "the phonons' Boltzmann equation with three-phonon, four-phonon and isotope scattering, and wave-like tunnelling between branches, on forces from r²SCAN", "program": "The DFT code, phono3py 4.13 and FourPhonon 1.3, with our own scripts for the force constants", "known_error": "In our test of r²SCAN near 300 K on 44 crystals that are bonded in three dimensions, it lay typically 13% above single crystals' measured values and 50% above polycrystals', and one in ten was off by a factor of 2."}, "notes": ["The conductivity is a mean over directions, for the perfect lattice as it is at 0 K, whether or not that survives to this temperature.", "The force constants were fitted to the forces in 86 randomly displaced supercells, with Born charges found by perturbation theory with r²SCAN.", "The strongest bonds set the cubic forces' share, which says little of a loosely held atom.", "The carriers' medians are weighted by the heat that each mode carries, and that of the free path needn't be the product of the other two. These medians follow whichever modes still carry the heat, so more scattering can raise them.", "Branches are counted from the lowest at each wavevector.", "The phonons' mesh has 455 wavevectors, and a listed mode's share of the heat is that of all its equivalent wavevectors together. The modes nearest Γ also stand for the longer waves that the mesh misses, so their shares, and those of the lowest frequencies, depend on the mesh.", "Tunnelling between branches is in the conductivity, and is left out of the shares of the heat and of the medians.", "Wavevectors q are in the reciprocal axes of the conventional cell.", "The remaining notes are on the crystal's structure and ground state.", "The gap of an oxide of Zn, Cd, In or tetravalent Sn in r²SCAN is often half the real one."], "caution": "Some of these results are doubtful; see the notes after them.", "structure": {"cell": {"a": 6.162, "b": 3.67, "c": 11.968}, "sites": [["Ba", "4c", 0.1024, 0.25, 0.1425], ["Cd", "4c", 0.4072, 0.25, 0.8931], ["O", "4c", 0.1451, 0.25, 0.749], ["O", "4c", 0.2192, 0.25, 0.4819]], "relaxed_in": "r²SCAN", "starting_structure": "a measured one from the Crystallography Open Database"}, "values": {"conductivity_W_per_m_K": 3.6, "conductivity_by_axis_W_per_m_K": {"a": 3.5, "b": 4.0, "c": 3.5}, "isotopically_pure_conductivity_W_per_m_K": 3.7, "conductivity_in_100_nm_grains_W_per_m_K": 2.7, "conductivity_by_axis_within_one_100_nm_grain_W_per_m_K": {"a": 2.6, "b": 3.0, "c": 2.5}, "frequency_below_which_heat_is_carried_in_100_nm_grains_cm-1": {"50%": 65, "90%": 147}, "percent_of_heat_by_the_lowest_three_branches_in_100_nm_grains": 46, "lattice_thermal_diffusivity_mm2_per_s": 1.7, "isochoric_heat_capacity_MJ_per_m3_K": 2.2, "heat_carriers": {"median_free_path_nm": 22, "median_speed_km_per_s": 2.2, "median_lifetime_ps": 9.1, "percent_of_heat_capacity_that_carries_half_the_heat": 1.3}, "frequency_below_which_heat_is_carried_cm-1": {"50%": 52, "90%": 128}, "percent_of_heat_by_frequency_cm-1": {"0 to 50": 47, "50 to 75": 22, "75 to 100": 10, "100 to 125": 10, "125 to 150": 4, "150 to 175": 1, "175 to 200": 0, "200 to 225": 1, "225 to 250": 1, "over 250": 4}, "percent_of_heat_by_branch": {"1": 14, "2": 23, "3": 21, "4": 6, "5": 6, "6": 2, "7 to 48": 29}, "modes_that_carry_the_most_heat": [{"branch": 3, "at": "q = (0, 1/13, 0)", "equivalent_wavevectors": 2, "frequency_cm-1": 32, "speed_km_per_s": 4.5, "lifetime_ps": 42, "percent_of_heat": 3.2}, {"branch": 3, "at": "q = (0, 0, 1/5)", "equivalent_wavevectors": 2, "frequency_cm-1": 27, "speed_km_per_s": 4.7, "lifetime_ps": 47, "percent_of_heat": 3.0}, {"branch": 3, "at": "q = (0, 1/13, 1/5)", "equivalent_wavevectors": 4, "frequency_cm-1": 41, "speed_km_per_s": 4.4, "lifetime_ps": 24, "percent_of_heat": 2.9}, {"branch": 3, "at": "q = (1/7, 0, 0)", "equivalent_wavevectors": 2, "frequency_cm-1": 37, "speed_km_per_s": 4.6, "lifetime_ps": 27, "percent_of_heat": 2.5}, {"branch": 2, "at": "q = (1/7, 0, 1/5)", "equivalent_wavevectors": 4, "frequency_cm-1": 25, "speed_km_per_s": 2.6, "lifetime_ps": 53, "percent_of_heat": 2.5}, {"branch": 2, "at": "q = (1/7, 1/13, 1/5)", "equivalent_wavevectors": 8, "frequency_cm-1": 30, "speed_km_per_s": 2.5, "lifetime_ps": 32, "percent_of_heat": 2.3}, {"branch": 3, "at": "q = (1/7, 1/13, 0)", "equivalent_wavevectors": 4, "frequency_cm-1": 47, "speed_km_per_s": 4.3, "lifetime_ps": 16, "percent_of_heat": 2.0}, {"branch": 3, "at": "q = (1/7, 1/13, 1/5)", "equivalent_wavevectors": 8, "frequency_cm-1": 52, "speed_km_per_s": 4.0, "lifetime_ps": 9.2, "percent_of_heat": 1.8}], "heat_capacity_weighted_anharmonic_linewidth_percent_of_frequency": 3.8, "cubic_forces_at_classical_thermal_displacements_percent_of_harmonic": 22, "four_phonon_percent_of_heat_carrying_phonons_scattering": 7, "tunnelling_percent_of_conductivity": 9}, "ground_state": {"method": "r²SCAN", "program": "dft", "energy_above_hull_meV_per_atom": 0, "magnetic_order": "none"}, "notes_on_the_results": {"notes": ["The conductivity would be 7% higher without four-phonon scattering, and unchanged in the relaxation-time approximation.", "Our own correction for the longest sound waves, which phono3py's mesh samples poorly, gives 11% of the conductivity.", "The grains' walls are taken to scatter every phonon. The conductivity in grains includes 0.33 W/(m K) of tunnelling, which was calculated again with the walls' scattering added to the modes' widths. The values by axis within one grain include tunnelling.", "Tunnelling isn't calculated again for the mean values without four-phonon scattering and with one isotope of each element, but is held at 0.33 W/(m K).", "By the fitted force constants, the lowest optical mode at Γ is 51 cm⁻¹, moving the atoms mostly along a, with 60% of its kinetic energy on Ba and 33% on Cd; and the lowest mode of the waves that double the cell, at q = (0, 0, 1/2), is 30 cm⁻¹, moving the atoms mostly along a, with 51% of its kinetic energy on Ba and 39% on Cd. Under 40 cm⁻¹ the fit can be off by tens of cm⁻¹, and can hide a weak instability. A mode can be low because its atoms are heavy, so these shares needn't show which atom is held most loosely.", "A separate calculation of its harmonic spectrum, by frozen waves, found no imaginary mode at its own wavevectors."]}, "run_times": {"this_property": ["Drawing of randomly displaced supercells: 2 s on 4 vCPUs (AMD EPYC).", "r²SCAN single point, 90 runs: from 10 s (48 atoms, 10 k-points) to 35 s (80 atoms, 16 k-points) on 16 vCPUs (AMD EPYC), summing to 29 min.", "r²SCAN DFPT permittivity and Born charges with their ground state (16 atoms, 60 k-points, further k-points of its own for the field's response): 50 s on 16 vCPUs (AMD EPYC).", "phono3py and FourPhonon, phonon Boltzmann transport with three-phonon scattering and randomly sampled four-phonon processes, after a fit of force constants to given forces (16 atoms, 455 three-phonon q-points): 4.5 min on 16 vCPUs (AMD EPYC).", "Together these used 9.1 vCPU-hours."]}}